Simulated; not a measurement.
{"subject": "A step of wet etching: the In–As bond of In(OH)₂(H₂O)–AsH₂, attacked in water by H₃O⁺ (hydrolysis), with no further water molecules", "context": "The cluster is a free molecule that stands for one site of InAs, with no lattice to hold it. A metal starts with at most four neighbours here, fewer than it has in many solids, and so may react far more easily than its film. Its levels include its uptake of water, which is taken to be fast, so they aren't like for like with a nonmetal's. It can take up only the case's own few waters, which it shares with any second metal, so it may still have too few. The etchant is met in acid baths. Clusters and etchants are crossed systematically, so this needn't be a workable etch, and one step's rate isn't a film's etch rate.", "cluster_smiles": "[OH][In:1]([OH])(<-[OH2])[AsH2:2]", "etchant_smiles": "[OH3+:3]", "numbered_atoms": "1 is the centre, 2 leaves it, and 3 or an atom like it attacks. Protons on N, O, S and halogens are free to move, so the names are of the starting forms.", "total_charge": 1, "method": {"search": "A learned potential (OrbMol-v2), with a correction for the solvent that we fitted to DFT, searched at random for the complexes, intermediates and saddles, with protons passing directly or by way of the other molecules. It kept only paths on which the named etchant breaks the named bond, though a water may bind the centre too, and which leave the cluster's other bonds whole. So an attack by another of the molecules, on another bond or on a capping group may be faster. Most of that search ran on a quicker network that we taught to copy the potential, which then refined the lowest. A second search tried more of the waters on each metal, and other ways of sharing them and their protons, at the minima and saddles of the likelier paths, and a third did so again at those that then seemed to decide the barrier. DFT converged those that seemed clearly lower, and ωB97M-V chose among them. B3LYP-D4 binds each of a metal's ligands about 10 kJ/mol more weakly than ωB97M-V. That, and its liking for H₃O⁺, were then allowed for in choosing those forms, the paths and the side wells. All structures are closed shells, so no path by way of radicals, or of the solid's own electrons and holes, was searched.", "structures_and_vibrations": "B3LYP-D4 in PySCF, in a C-PCM continuum of water with SMD's radii (but at least 2 Å for metals), then converged the lowest candidates, followed each saddle downhill to both its ends by relaxations in short steps, and gave the vibrations, by differences of its forces. Its basis is def2-SVP on H to F, and def2-TZVP on heavier atoms without the main groups' f functions, with diffuse functions on N, chalcogens and halogens. Every structure, vibration and energy here is from DFT or beyond. ", "energies": "Final energies are single points by PySCF, in the def2-TZVPD basis with density fitting, in SMD's continuum of water at 25 °C, with SMD18's radii for Br and I and at least 2 Å for each metal. Elements past Kr have def2's scalar-relativistic core potentials, and there is no other relativity, no spin–orbit coupling and no counterpoise correction. The second continuum is C-PCM, with 1.2 times the van der Waals radii (1.32 Å for H, and at least 2.4 Å for metals) and no surface tensions. The values in a vacuum are on the same structures. There most ions with two or more negative charges don't bind their last electrons, which only the basis holds in. CCSD(T) is a composite estimate of its basis limit in a vacuum, with ωB97M-V's solvation energy added: Hartree–Fock in quadruple zeta, MP2's correlation extrapolated from triple and quadruple zeta (both by PySCF), and Psi4's DLPNO-CCSD(T) less its local MP2 in triple zeta, with its normal cut-offs, but for a tight one on pairs and looser ones on triples. The bases are jun-cc-pV(n+d)Z for H, B to F and Al to Cl, cc-pwCVnZ for the d block, and aug-cc-pwCVnZ less its highest diffuse shell for the heavier p block, with core potentials from Cu on. The d block's outer cores and the heavier p block's d shells are correlated, and other cores are frozen. On 14 small reactions of ours, the local approximation was 0.014 eV (0.6% of their mean size) from canonical CCSD(T) on average, and at most 0.04 eV (3%), and bound every complex a little too weakly.", "charges_and_bond_orders": "Charges, Wiberg's bond orders (both in intrinsic atomic orbitals) and frontier levels are ωB97M-V's in SMD. Atoms are numbered by their lines in that point's own structure, and angles are in degrees.", "free_energies": "A free energy adds to each method's energy the zero-point and thermal terms of a rigid rotor and harmonic oscillator, with Grimme's free-rotor entropy for soft modes, at 1 mol/L. Each state is the lowest arrangement that was found for it, with no symmetry number or entropy of conformers, so values are for one bond. Changes of conformer and of hydrogen bonds, the moves of protons away from an intermediate's centre or within the reactants' and products' complexes, and a metal's uptake of water are all taken to be fast.", "barriers_and_rates": "The barrier is the largest rise in free energy along the path, from the separate reactants, their complex, or any intermediate that is reached before that rise's top. B3LYP-D4, with estimated thermal terms, judges which minima off the path are so reached. But where such a minimum seemed deep enough to raise the barrier, and its way in lay within about 30 kJ/mol of that top, ωB97M-V at 25 °C settles it for all methods. Every method's barrier is along the path that is lowest by ωB97M-V, which needn't be its own lowest. Rates are Eyring's, with no tunnelling or recrossing. The continuum is that of pure water at 25 °C at every temperature, which is a rough stand-in for a hot or concentrated bath, and its own entropy is counted in the energy. Bringing molecules together costs a gas's entropy here, so a barrier from the separate reactants probably grows too fast with temperature, by roughly 15 kJ/mol in 100 K, and these rates give no reliable activation energy."}, "known_errors": "These calculations missed their check against measurements, in every method. On 31 measured rates of molecules in water, ωB97M-V's barriers are 13 kJ/mol (17%) off on average, which is over a hundredfold in rate. It orders 49 of 53 clearly different pairs of molecules' rates rightly, but its differences are about as far off as the measured ones are large. Against 19 etch rates of Si, Ge and their compounds, each taken as one site's barrier, it's 27 kJ/mol (30%) off, and orders only 16 of 21 clear pairs rightly, so it doesn't predict selectivities. Its 22 activation energies are 30 kJ/mol (51%) too low on average. No molecule tested an oxidation, fluoride's attack on Si, or any bond of Si or Ge but Si–O, and nothing tested HfO₂, ZrO₂, a low-k film or any III–V compound but AlN. For metals, ωB97M-V's barriers are 15 kJ/mol (29%) too low on average for eight exchanges on dissolved Al and Ga. Against nine etch rates of metals' oxides they are 44 (54%) too low, and order only 8 of 14 clear pairs rightly. The continuum alone hydrates a small ion too weakly, so with few waters the separate reactants lie too high, by tens of kJ/mol where there are none, and the levels above them are too low. The barrier can still be much higher, with so little water to carry a proton or hydrate the group that leaves. Water's own path also runs in such a bath, so a barrier above water's doesn't mean that this etchant slows the step. In our own tests, three new searches in place of the one, with an earlier and less thorough way of following them up, moved 102 barriers by 4 kJ/mol (6%) on average, 13 of them by over 10, and by at most 26. Converging and vibrating the structures again in a triple-zeta basis on every atom moved 21 smaller cases' barriers by 1.2 kJ/mol (1.4%) on average, and by at most 4. The forces leave out the grid's response. Adding it, on a finer grid, moved 34 structures' free energies by 0.3 kJ/mol on average (0.4% of a typical barrier), and by at most 3.", "separate_reactants": {"about": "The zero of every level is the cluster alone at 1 mol/L, and the etchant together with its waters at 1 mol/L, each in the continuum. Its metal has taken up no more water there, so the other levels include any that it then binds.", "cluster": {"centre": "In2", "centre's_charge": 1.33, "centre's_neighbours": [{"atoms": "In2–As5", "group": "AsH₂, which leaves", "length_ang": 2.59, "bond_order": 0.94, "charge": -0.16}, {"atoms": "In2–O1", "group": "OH", "length_ang": 2.078, "bond_order": 0.55, "charge": -1.02, "hydrogen_bonds_accepted": 0, "angle_from_the_leaving_atom": 128}, {"atoms": "In2–O3", "group": "OH₂", "length_ang": 2.346, "bond_order": 0.23, "charge": -0.73, "hydrogen_bonds_accepted": 0, "angle_from_the_leaving_atom": 106}, {"atoms": "In2–O4", "group": "OH", "length_ang": 2.08, "bond_order": 0.55, "charge": -1.02, "hydrogen_bonds_accepted": 0, "angle_from_the_leaving_atom": 128}], "highest_filled_eV": -8.872, "lowest_empty_eV": 0.272}, "etchant_with_its_waters": {"molecules": "H₃O⁺", "highest_filled_eV": -15.674}}, "mechanism": "hydrolysis, in which the metal's uptake of water isn't counted as a step of its own", "lowest_path_found": [{"point": "the reactants' complex", "molecules": "AsInH₉O₄⁺", "free_energy_at_25_C_kJ_per_mol": {"ωB97M-V": -99.3, "PBE0-D3(BJ)": -98.8, "r²SCAN-D4": -99.6, "LC-ωPBE-D3(BJ)": -96.9, "CCSD(T)": -95.5, "ωB97M-V in C-PCM": -121.1}, "energy_without_thermal_terms_by_ωB97M-V_kJ_per_mol": -133.3, "centre": "In2", "centre's_charge": 1.33, "centre's_neighbours": [{"atoms": "In2–As5", "group": "AsH₂, which leaves", "length_ang": 2.581, "bond_order": 0.98, "charge": -0.12}, {"atoms": "In2–O1", "group": "OH₂", "length_ang": 2.392, "bond_order": 0.22, "charge": -0.73, "hydrogen_bonds_accepted": 0, "angle_from_the_leaving_atom": 98}, {"atoms": "In2–O3", "group": "OH₂", "length_ang": 2.295, "bond_order": 0.26, "charge": -0.72, "hydrogen_bonds_accepted": 0, "angle_from_the_leaving_atom": 111}, {"atoms": "In2–O4", "group": "OH", "length_ang": 2.058, "bond_order": 0.59, "charge": -0.99, "hydrogen_bonds_accepted": 0, "angle_from_the_leaving_atom": 148}, {"atoms": "In2–O6", "group": "OH₂", "length_ang": 2.403, "bond_order": 0.22, "charge": -0.72, "hydrogen_bonds_accepted": 0, "angle_from_the_leaving_atom": 101}], "imaginary_modes_counted_as_real_per_cm": ["69i", "28i"]}, {"point": "saddle 1", "what": "Between the two ends of its descents, H14 moves from O1 to O6 and H15 moves from O6 to As5.", "unstable_mode_per_cm": "1126i", "that_mode_mostly_changes": ["O6–H15", "As5–H15"], "free_energy_at_25_C_kJ_per_mol": {"ωB97M-V": 25.3, "PBE0-D3(BJ)": 8.2, "r²SCAN-D4": 9.3, "LC-ωPBE-D3(BJ)": 7.6, "CCSD(T)": 34.7, "ωB97M-V in C-PCM": 23.5}, "energy_without_thermal_terms_by_ωB97M-V_kJ_per_mol": -6.3, "centre": "In2", "centre's_charge": 1.46, "centre's_neighbours": [{"atoms": "In2–As5", "group": "AsH₃, which leaves", "length_ang": 2.576, "bond_order": 0.81, "charge": 0.11}, {"atoms": "In2–O1", "group": "OH", "length_ang": 2.103, "bond_order": 0.5, "charge": -0.95, "hydrogen_bonds_accepted": 1, "angle_from_the_leaving_atom": 97}, {"atoms": "In2–O3", "group": "OH", "length_ang": 2.041, "bond_order": 0.63, "charge": -0.98, "hydrogen_bonds_accepted": 0, "angle_from_the_leaving_atom": 140}, {"atoms": "In2–O4", "group": "OH₂", "length_ang": 2.271, "bond_order": 0.27, "charge": -0.72, "hydrogen_bonds_accepted": 0, "angle_from_the_leaving_atom": 107}], "other_changing_bonds": [{"atoms": "As5–H15", "length_ang": 1.683, "bond_order": 0.64}, {"atoms": "O6–H14", "length_ang": 1.024, "bond_order": 0.67}, {"atoms": "O6–H15", "length_ang": 1.376, "bond_order": 0.28}]}, {"point": "intermediate 1", "what": "an intermediate with the bond whole, and no new group other than water on the metal", "molecules": "AsInH₉O₄⁺", "free_energy_at_25_C_kJ_per_mol": {"ωB97M-V": -47.8, "PBE0-D3(BJ)": -44.4, "r²SCAN-D4": -46.2, "LC-ωPBE-D3(BJ)": -63.8, "CCSD(T)": -41.9, "ωB97M-V in C-PCM": -44.6}, "energy_without_thermal_terms_by_ωB97M-V_kJ_per_mol": -78.5, "centre": "In2", "centre's_charge": 1.49, "centre's_neighbours": [{"atoms": "In2–As5", "group": "AsH₃, which leaves", "length_ang": 2.642, "bond_order": 0.62, "charge": 0.34}, {"atoms": "In2–O1", "group": "OH", "length_ang": 2.058, "bond_order": 0.59, "charge": -1.0, "hydrogen_bonds_accepted": 0, "angle_from_the_leaving_atom": 118}, {"atoms": "In2–O3", "group": "OH₂", "length_ang": 2.333, "bond_order": 0.24, "charge": -0.72, "hydrogen_bonds_accepted": 0, "angle_from_the_leaving_atom": 91}, {"atoms": "In2–O4", "group": "OH₂", "length_ang": 2.357, "bond_order": 0.23, "charge": -0.72, "hydrogen_bonds_accepted": 0, "angle_from_the_leaving_atom": 89}, {"atoms": "In2–O6", "group": "OH", "length_ang": 2.056, "bond_order": 0.59, "charge": -1.0, "hydrogen_bonds_accepted": 0, "angle_from_the_leaving_atom": 120}], "imaginary_modes_counted_as_real_per_cm": ["22i"]}, {"point": "saddle 2", "what": "Between the two ends of its descents, In2–As5 breaks.", "unstable_mode_per_cm": "58i", "that_mode_mostly_changes": ["In2–As5"], "free_energy_at_25_C_kJ_per_mol": {"ωB97M-V": -9.5, "PBE0-D3(BJ)": -3.3, "r²SCAN-D4": -5.2, "LC-ωPBE-D3(BJ)": -16.8, "CCSD(T)": -6.2, "ωB97M-V in C-PCM": -2.8}, "energy_without_thermal_terms_by_ωB97M-V_kJ_per_mol": -38.7, "centre": "In2", "centre's_charge": 1.67, "centre's_neighbours": [{"atoms": "In2–As5", "group": "AsH₃, which leaves", "length_ang": 3.586, "bond_order": 0.16, "charge": 0.17}, {"atoms": "In2–O1", "group": "OH", "length_ang": 2.029, "bond_order": 0.65, "charge": -0.98, "hydrogen_bonds_accepted": 0, "angle_from_the_leaving_atom": 160}, {"atoms": "In2–O3", "group": "OH", "length_ang": 2.02, "bond_order": 0.67, "charge": -0.96, "hydrogen_bonds_accepted": 0, "angle_from_the_leaving_atom": 75}, {"atoms": "In2–O4", "group": "OH₂", "length_ang": 2.204, "bond_order": 0.31, "charge": -0.7, "hydrogen_bonds_accepted": 0, "angle_from_the_leaving_atom": 70}, {"atoms": "In2–O6", "group": "OH₂", "length_ang": 2.205, "bond_order": 0.31, "charge": -0.71, "hydrogen_bonds_accepted": 0, "angle_from_the_leaving_atom": 70}]}, {"point": "the products' complex", "molecules": "InH₆O₄⁺ + AsH₃", "free_energy_at_25_C_kJ_per_mol": {"ωB97M-V": -12.4, "PBE0-D3(BJ)": -9.5, "r²SCAN-D4": -9.9, "LC-ωPBE-D3(BJ)": -21.6, "CCSD(T)": -10.5, "ωB97M-V in C-PCM": -5.6}, "energy_without_thermal_terms_by_ωB97M-V_kJ_per_mol": -40.5, "centre": "In2", "centre's_charge": 1.72, "centre's_neighbours": [{"atoms": "In2–As5", "group": "AsH₃, which leaves", "length_ang": 4.267, "bond_order": 0.04, "charge": 0.15}, {"atoms": "In2–O1", "group": "OH₂", "length_ang": 2.216, "bond_order": 0.3, "charge": -0.71, "hydrogen_bonds_accepted": 0}, {"atoms": "In2–O3", "group": "OH", "length_ang": 2.015, "bond_order": 0.67, "charge": -0.96, "hydrogen_bonds_accepted": 0}, {"atoms": "In2–O4", "group": "OH₂", "length_ang": 2.195, "bond_order": 0.32, "charge": -0.71, "hydrogen_bonds_accepted": 0}, {"atoms": "In2–O6", "group": "OH", "length_ang": 2.013, "bond_order": 0.68, "charge": -0.96, "hydrogen_bonds_accepted": 0}], "imaginary_modes_counted_as_real_per_cm": ["9i"]}], "barrier": {"at_25_C_kJ_per_mol": {"ωB97M-V": 124.6, "PBE0-D3(BJ)": 107.0, "r²SCAN-D4": 108.9, "LC-ωPBE-D3(BJ)": 104.5, "CCSD(T)": 130.1, "ωB97M-V in C-PCM": 144.5}, "range_over_the_methods_kJ_per_mol": 40.0, "that_range_as_percent_of_ωB97M-V's_barrier": 32, "by_ωB97M-V_it_runs": "from the reactants' complex to saddle 1", "its_parts_by_ωB97M-V_kJ_per_mol": {"energy_in_a_vacuum": 150.0, "the_continuum": -23.0, "zero_point_energy": -10.3, "thermal_enthalpy": -6.9, "minus_T_times_entropy": 14.7}, "the_same_rise_by_the_structures'_B3LYP-D4_kJ_per_mol": 111.5}, "rates": [{"celsius": 25, "barrier_by_ωB97M-V_kJ_per_mol": 124.6, "log10_of_the_rate_per_second_with_1_mol_per_L_of_etchant": {"ωB97M-V": -9.0, "PBE0-D3(BJ)": -6.0, "r²SCAN-D4": -6.3, "LC-ωPBE-D3(BJ)": -5.5, "CCSD(T)": -10.0, "ωB97M-V in C-PCM": -12.5}}, {"celsius": 80, "barrier_by_ωB97M-V_kJ_per_mol": 126.6, "log10_of_the_rate_per_second_with_1_mol_per_L_of_etchant": {"ωB97M-V": -5.9, "PBE0-D3(BJ)": -3.3, "r²SCAN-D4": -3.5, "LC-ωPBE-D3(BJ)": -2.9, "CCSD(T)": -6.7, "ωB97M-V in C-PCM": -8.8}}, {"celsius": 160, "barrier_by_ωB97M-V_kJ_per_mol": 129.6, "log10_of_the_rate_per_second_with_1_mol_per_L_of_etchant": {"ωB97M-V": -2.7, "PBE0-D3(BJ)": -0.6, "r²SCAN-D4": -0.8, "LC-ωPBE-D3(BJ)": -0.3, "CCSD(T)": -3.3, "ωB97M-V in C-PCM": -5.1}}], "net_reaction": {"about": "That bond's reaction with the neutral reagent, between separate molecules in the continuum with no explicit water, each at 1 mol/L but for water, which is pure. Against eight measured equilibria, ωB97M-V's net reactions are 28 kJ/mol (109%) too favourable for the four in which HF replaces a borate's OH, and 6 (47%) off on average for the rest.", "smiles": "O + [OH][In]([OH])(<-[OH2])[AsH2] >> [AsH3] + [OH][In]([OH])([OH])<-[OH2]", "free_energy_at_25_C_kJ_per_mol": {"ωB97M-V": 39.3, "PBE0-D3(BJ)": 50.1, "r²SCAN-D4": 41.3, "LC-ωPBE-D3(BJ)": 35.0, "CCSD(T)": 39.5, "ωB97M-V in C-PCM": 41.1}, "energy_without_thermal_terms_by_ωB97M-V_kJ_per_mol": 62.0}, "starts_in_the_search": 10171, "series": ["In(OH)₂(H₂O) bound to an element of group V, in which what changes is the group that leaves", "M(OH)₂(H₂O)–AsH₂, in which what changes is the element M", "In(OH)₂(H₂O)–AsH₂ with each etchant"], "structures_ang": {"the separate cluster": ["O -0.539 2.284 -0.703", "In -0.107 0.570 0.389", "O -0.529 -0.839 -1.438", "O -1.982 0.349 1.265", "As 2.180 -0.184 1.342", "H 0.273 2.638 -1.095", "H -0.407 -1.780 -1.226", "H -1.444 -0.767 -1.762", "H -1.946 -0.334 1.951", "H 2.767 -0.292 -0.064", "H 1.734 -1.646 1.341"], "the reactants' complex": ["O 1.629 1.020 -1.619", "In 0.313 -0.173 -0.018", "O -1.039 1.618 -0.501", "O -0.102 -1.414 -1.606", "As 1.753 0.284 2.075", "O -1.768 -0.834 0.987", "H 2.562 1.101 -1.358", "H -1.987 1.403 -0.512", "H -0.727 -2.099 -1.324", "H -0.850 2.032 -1.360", "H 1.893 -1.211 2.354", "H 0.505 0.398 2.948", "H 1.643 0.591 -2.491", "H -2.188 -1.579 0.526", "H -1.637 -1.139 1.901"], "saddle 1": ["O -0.628 1.286 -0.958", "In -0.309 -0.766 -0.626", "O -0.890 -1.874 -2.238", "O -2.152 -1.157 0.643", "As 1.668 -0.534 1.009", "O 1.363 2.362 0.337", "H -0.804 1.499 -1.887", "H -0.381 -2.700 -2.266", "H -2.349 -0.450 1.282", "H -2.964 -1.271 0.118", "H 1.316 -1.135 2.336", "H 2.832 -1.358 0.548", "H 1.011 2.901 1.066", "H 0.557 2.057 -0.216", "H 1.730 1.141 0.853"], "intermediate 1": ["O 0.950 -0.978 -1.833", "In -0.271 -0.225 -0.358", "O -0.596 -2.390 0.448", "O -0.119 1.996 -1.135", "As 0.833 0.528 1.921", "O -2.315 -0.172 -0.575", "H 1.367 -0.242 -2.306", "H 0.227 -2.895 0.555", "H 0.787 2.349 -1.119", "H -0.418 2.101 -2.054", "H 1.411 -0.582 2.745", "H -0.086 1.225 2.876", "H 1.975 1.487 1.783", "H -2.590 0.727 -0.810", "H -1.154 -2.930 -0.138"], "saddle 2": ["O -0.447 -1.090 -3.021", "In 0.014 -0.846 -1.060", "O 1.046 -2.179 0.052", "O 0.771 1.212 -1.283", "As 0.326 0.710 2.155", "O -1.986 -0.342 -0.283", "H -0.297 -2.013 -3.282", "H 1.137 -1.817 0.949", "H 1.183 1.573 -0.477", "H 1.417 1.331 -2.003", "H 1.207 1.937 2.345", "H 0.960 -0.067 3.299", "H -0.812 1.258 3.005", "H -1.954 0.213 0.519", "H -2.566 0.120 -0.916"], "the products' complex": ["O -0.372 -1.029 -1.413", "In 1.501 -0.164 -0.604", "O 1.254 1.836 -0.580", "O 0.866 -0.637 1.444", "As -2.167 0.745 1.378", "O 2.804 -1.592 -1.165", "H -0.439 -1.036 -2.384", "H 1.853 2.249 -1.223", "H 0.852 -1.587 1.656", "H -0.053 -0.301 1.607", "H -2.787 0.717 -0.011", "H -3.451 0.348 2.089", "H -2.371 2.239 1.568", "H 3.686 -1.202 -1.274", "H -1.177 -0.585 -1.088"]}, "run_times": ["search by a learned potential (OrbMol-v2) plus a model of solvation, 4 runs (11 to 15 atoms): 110 to 870 s each on 16 vCPUs (AMD EPYC, Intel Xeon).", "convergence of saddles, with the descents to their ends, by B3LYP-D4 in C-PCM water, in PySCF, 2 runs (15 atoms): 626 to 1,478 s each on 4 vCPUs (AMD EPYC, Intel Xeon).", "relaxation of the lowest candidates by B3LYP-D4 in C-PCM water, in PySCF, 11 runs (3 to 15 atoms): 15 to 446 s each on 4 vCPUs (AMD EPYC, Intel Xeon).", "vibrations by B3LYP-D4 in C-PCM water, in PySCF, 7 runs (15 atoms): 160 to 275 s each on 16 vCPUs (AMD EPYC, Intel Xeon).", "def2-TZVPD single points in PySCF, in four functionals in SMD water, and in ωB97M-V also in C-PCM and a vacuum, 12 runs (3 to 15 atoms): 18 to 350 s each on 4 vCPUs (AMD EPYC, Intel Xeon).", "vibrations by B3LYP-D4 in C-PCM water, in PySCF, 5 runs (3 to 11 atoms): 7 to 252 s each on 4 vCPUs (AMD EPYC, Intel Xeon).", "search by a learned potential (OrbMol-v2) plus a model of solvation, 4 runs (3 to 10 atoms): 10 to 211 s each on 4 vCPUs (AMD EPYC)."]}